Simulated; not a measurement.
{"formula": "Rb2CdBr3Cl", "space_group": "Immm", "property": "band gap", "method": {"name": "HSE06, without phonons or spin–orbit coupling, but for the values that name the coupling", "program": "dft", "known_error": "In our tests on 31 oxides and halides of Zn, Cd, Ga, In, Ge, Sn or Sb, HSE06's gap was nearly always narrower than the measured one, by 0.55 eV on average."}, "notes": ["Coordinates of k are in the reciprocal axes of the conventional cell."], "structure": {"cell": {"a": 5.217, "b": 5.42, "c": 16.896}, "sites": [["Rb", "4i", 0, 0, 0.3622], ["Cd", "2a", 0, 0, 0], ["Br", "2d", 0.5, 0, 0.5], ["Br", "4i", 0, 0, 0.1625], ["Cl", "2b", 0, 0.5, 0.5]], "relaxed_in": "r²SCAN+rVV10", "starting_structure": "a calculated one from the Alexandria database"}, "values": {"band_gap_eV": 3.81, "gap_type": "indirect", "valence_top_at": "zone-boundary point k = (0, 0.5, 0.5)", "conduction_bottom_at": "Γ", "least_direct_gap_eV": 4.1, "least_direct_gap_at": "Γ", "band_gap_with_spin_orbit_eV": 3.75}, "ground_state": {"method": "r²SCAN+rVV10", "program": "dft", "energy_above_hull_meV_per_atom": 17, "band_gap_eV": 3.21, "magnetic_order": "none"}, "notes_on_the_results": {"notes": ["The gap with spin–orbit coupling is HSE06's, less the 0.06 eV that the coupling takes from the gap in r²SCAN on this structure."]}, "run_times": {"this_property": ["HSE06 single point with band energies (7 atoms, 32 k-points, bands at 3 k-points): 10 s on 16 vCPUs (Intel Xeon).", "r²SCAN single point, 2 runs (7 atoms): 5 s (36 k-points) and 15 s (147 k-points) on 4 vCPUs (Intel Xeon).", "r²SCAN single point with band energies, 3 runs (7 atoms, 36 k-points): from 8 s (bands at 15 k-points) to 13 s (bands at 63 k-points) on 4 vCPUs (Intel Xeon), summing to 31 s.", "r²SCAN+SOC single point with band energies (7 atoms, 36 k-points, with a search for the band edges over many further k-points): 8 s on 16 vCPUs (Intel Xeon).", "Together these used 8.2 vCPU-minutes.", "Of these, the runs added for a study of the band edges with spin–orbit coupling (methods run: r²SCAN, r²SCAN+SOC) used 5.5 vCPU-minutes.", "A calculation may also rest on runs that weren't added for it."]}}